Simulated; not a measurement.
{"formula": "Gd2Ni2In", "space_group": "Cmmm", "property": "Mössbauer parameters", "of": {"nucleus": "155Gd"}, "method": {"name": "r²SCAN", "program": "dft", "known_error": "In our tests its isomer shifts missed 17 measured ones by 0.02 mm/s on average, of a range of 0.7."}, "notes": ["The parameters are for atoms at rest. Velocities are for the γ ray of 86.5 keV. The coupling is eQVzz, for the ground level's tabulated quadrupole moment Q of +1270 mb (Stone, IAEA, INDC(NDS)-0833, 2021).", "The isomer shift is against a source in SmPd₃, from the density at the nucleus by a straight line that is fitted to the measured shifts of 17 sites. Thirteen of those sites are in closely related silicides, and none is in an oxide. In our tests on three metals, Vzz was 0.4 to 1.6 times the measured one.", "Spin–orbit coupling is left out, which can move the gradients at and beside Gd and In. In our tests it moved some heavy elements' by next to nothing, and Bi's in Bi₂Se₃ by over half.", "The gradients are those of the magnetic state, whose order, uneven filling of the orbitals or slight distortion can give a site a gradient or an asymmetry that the structure's symmetry forbids.", "The remaining notes are on the crystal's structure and ground state.", "r²SCAN can choose the wrong magnetic order in a metal."], "caution": "The crystal's structure or ground state is in some doubt; see the notes after the results.", "values": {"sites": {"Gd": {"isomer_shift_mm_per_s": 0.22, "quadrupole_coupling_mm_per_s": -1.31, "Vzz_1e21_V_per_m2": -2.98, "asymmetry": 0.46, "Vzz_axis": "along c"}}}, "structure": {"cell": {"a": 3.902, "b": 14.232, "c": 3.727}, "sites": [["Gd", "4i", 0, 0.1375, 0], ["Ni", "4j", 0, 0.3004, 0.5], ["In", "2c", 0.5, 0, 0.5]], "relaxed_in": "r²SCAN", "starting_structure": "a calculated one from the Materials Project"}, "ground_state": {"method": "r²SCAN", "program": "dft", "energy_above_hull_meV_per_atom": 0, "magnetic_order": "antiferromagnetic"}, "notes_on_the_results": {"notes": ["No hyperfine field is given, since in our tests at Eu and Gd its contact part was 3 to 8 times the whole measured field.", "The remaining notes are on the crystal's structure and ground state.", "Learned potentials relaxed some other structures of this formula and put them higher, and DFT didn't calculate them, so one may still be lower."]}, "run_times": {"this_property": ["r²SCAN single point with electric field gradients, 2 runs (10 atoms, spin-polarised): 54 s (1,024 k-points) and 1.9 min (2,160 k-points) on 16 vCPUs (AMD EPYC)."]}}